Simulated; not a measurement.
{"series": "Knocking atoms off bare Si(100), with buckled dimers (p(2×2)), then modified (added Br: 6 in the cell, or 5.1 per nm²), along the normal", "what_changes": "the kicked atoms", "about": "These values are gathered from the members' own records, and the series may have further members that aren't given here. A pair of members is compared in the methods that have both. The methods disagree on it if two put it in opposite orders, each by more than any stated margin, and it's otherwise too close to tell if one is within that margin. Signs are counted likewise. A percentage is null where the mean size is within the margin. Agreement between methods doesn't show that they're right.", "quantities": [{"quantity": "the least kick that takes it off, in eV", "methods_and_checks": ["Molecular dynamics in r²SCAN in VASP, on few k-points, with each threshold found to within 3%. Where surfaces are compared, each has one site, chosen for its few bonds to the host, and beside a foreign atom if any is. It needn't be the easiest site. A group's atoms all get the same velocity, and the threshold for a recoil of just one of them could be quite different. A sample was searched again in other functionals. Three thresholds in r²SCAN were checked against electron-beam damage. A threshold's largest part is the energy to free an atom, which was checked by 24 elements' cohesive energies, without zero-point or spin–orbit terms. In r²SCAN those are a mean of 0.36 eV (6%) off, and the differences between elements 0.51 eV (25%), of which 94% have the right sign. The three thresholds meet the marks that were set beforehand, but those differences miss theirs, of 20%, so a comparison between elemental solids is rough."], "members": [{"member": "Br from atom 74, with 1 bond to Si", "r²SCAN": 4.78}, {"member": "SiBr from atom 66, with 3 bonds to Si", "note": "A weaker kick tears the group apart, so this doesn't show how strongly its leading atom is held. Its own record lists doubts.", "r²SCAN": 16.7}]}, {"quantity": "the frozen removal energy, in eV", "methods_and_checks": ["In VASP, on few k-points. The energy to take the kicked atoms far away with every atom frozen, theirs and the slab's, as single points on the r²SCAN structure. The slab and the free atoms are each neutral, and each the lowest that a few starting spins led to. The other methods start from r²SCAN's electronic states, and only rVV10 has long-range dispersion. Nothing relaxes, so it's more than a desorption energy. It can't be measured."], "members": [{"member": "Br from atom 74, with 1 bond to Si", "r²SCAN": 3.56, "r²SCAN+rVV10": 3.7, "PBEsol": 3.76, "RPBE": 3.17, "HSE06": 3.5}, {"member": "SiBr from atom 66, with 3 bonds to Si", "note": "Its own record lists doubts.", "r²SCAN": 6.1, "r²SCAN+rVV10": 6.38, "PBEsol": 6.0, "RPBE": 5.16, "HSE06": 6.16}], "agreement": {"margin": 0.1, "all methods": {"on_each_member's_sign": {"agree": 2, "disagree": 0}, "on_each_pair's_order": {"agree": 1, "disagree": 0}}, "r²SCAN+rVV10 against r²SCAN": {"on_each_member's_sign": {"agree": 2, "disagree": 0}, "on_each_pair's_order": {"agree": 1, "disagree": 0}, "mean_difference": 0.21, "mean_absolute_difference_as_percent_of_the_mean_size": 4.3, "mean_absolute_difference_in_changes_between_members_as_percent_of_their_mean_size": 5.5}, "PBEsol against r²SCAN": {"on_each_member's_sign": {"agree": 2, "disagree": 0}, "on_each_pair's_order": {"agree": 1, "disagree": 0}, "mean_difference": 0.05, "mean_absolute_difference_as_percent_of_the_mean_size": 3.1, "mean_absolute_difference_in_changes_between_members_as_percent_of_their_mean_size": 11.8}, "RPBE against r²SCAN": {"on_each_member's_sign": {"agree": 2, "disagree": 0}, "on_each_pair's_order": {"agree": 1, "disagree": 0}, "mean_difference": -0.665, "mean_absolute_difference_as_percent_of_the_mean_size": 13.8, "mean_absolute_difference_in_changes_between_members_as_percent_of_their_mean_size": 21.7}, "HSE06 against r²SCAN": {"on_each_member's_sign": {"agree": 2, "disagree": 0}, "on_each_pair's_order": {"agree": 1, "disagree": 0}, "mean_difference": 0.0, "mean_absolute_difference_as_percent_of_the_mean_size": 1.2, "mean_absolute_difference_in_changes_between_members_as_percent_of_their_mean_size": 4.7}}}]}